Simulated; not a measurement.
{"material": "amorphous BaSiO₃ on Si", "family": "amorphous insulators on silicon, germanium and other cubic channels", "design": {"channel": "Si", "host": "Ba", "guest": "Si", "share": 0.5, "nitrogen": 0}, "what": "one periodic stack of amorphous BaSiO₃ and Si(001), with two interfaces", "formula": "Ba23O85Si111", "method": "A stack is periodic, with two abrupt interfaces on Si(001), and has no native oxide, interlayer, hydrogen or fixed charge. The insulator has just enough extra anions to take the electrons of the faces' cut bonds. The insulator was melted and quenched between the faces by the learned potential PET-MAD, with every mass set to 25 u, under restraints that keep the channel whole, its back bonds free of anions, the anions apart and the film unpolarised. Then r²SCAN relaxed it for up to about eight steps at one k-point, with the channel's inner planes held, and lined up the two sides by the potentials at their atoms. The insulator's edges are medians over 6 cells of the glass alone, which PET-MAD quenched and r²SCAN relaxed. They are from PBE0 with 1/ε∞ of exact exchange, in one snapshot of PET-MAD's zero-point and 300 K vibrations. The channel's edges are HSE06's at r²SCAN's lattice, with the valence edge raised as spin–orbit coupling raises r²SCAN's. The code is our DFT code, but for the channel's lattice and spin–orbit shift and the glass's ε∞, which are VASP's.", "check_against_measurements": {"summary": "This method failed its check, against internal photoemission from one group on 12 channels and photoemission from seven groups on silicon. Between channels, a change in the insulator's conduction edge over the channel's valence edge was 0.68 eV off (root mean square), where 0.5 was allowed and predicting no change gives 0.70. A change of insulator was 0.69 eV off for electrons, against 0.64, and 0.87 for holes, against 0.92. Without silica, both were about twice as far off as predicting no change. Against internal photoemission, the conduction edges of insulators other than silica lay 0.5 eV too low on silicon, on average, and 0.5 eV too high on germanium. Barriers for holes were 0.7 eV too high on average, and Al₂O₃'s and HfO₂'s on silicon 0.9 to 2.3 eV too high. Nine of the alloy channels weren't compared, SiGe among them. The channel's gap, which the barrier for electrons subtracts, is unchecked, as are the density, the permittivity and the bonds.", "properties": {}}, "caveats": ["The potential feels no long-range field, and it sets where the ions near the interface end up, and so the interface's dipole. Melting eight pairs again in r²SCAN moved their mean barriers by up to 0.7 eV, and the standard errors leave that out.", "A stack has a gap if r²SCAN gives it over 0.3 eV at its one k-point. The others are averaged in, and the mean is unsound if they are the majority.", "By our own rule, a cell is partly crystallised if its cations' strongest Bragg peak is over half a perfect crystal's. Glassy ones have 0.15 to 0.4 of it, and some lie between.", "The hybrid's gaps of these glasses can miss those of real films by about 2 eV either way. Silica's is 9.9 eV against a measured 8.9 (Afanas'ev and Stesmans, 2000)."], "against_photoemission": "This very pair wasn't compared. In the check's Si₀.₆Hf₀.₄O₂ on Si, the insulator's conduction edge over the channel's valence edge is 0.28 eV above one group's measured value, and the barrier for holes is 1.22 eV above one group's measured value. In the check's SiO₂ on Si, the insulator's conduction edge over the channel's valence edge is 0.11 eV below the median of 3 series of measurements (whose values span 0.2 eV), and the barrier for holes is 1.13 eV above the median of 5 series of measurements (whose values span 0.5 eV). This design may miss by another amount.", "this_stack": {"electron_barrier_ev": 1.409, "hole_barrier_ev": 4.377, "r2scan_gap_at_one_k_point_ev": 0.773}, "mean_of_all_stacks": {"electron_barrier_ev": 1.823, "hole_barrier_ev": 3.963, "percent_with_a_gap": 80.0}, "partly_crystallised": false, "strongest_bragg_peak_of_the_cations": 0.179, "mean_atom_of_the_channel_faces": {"bonds_to_insulator_anions": 2.062, "bonds_to_insulator_cations": 0.0, "bonds_along_the_face": 0.0, "share_with_under_four_bonds": 0.0}, "largest_force_left_ev_angstrom": 0.403, "quench_ps": 13.8, "structure_from_learned_potential": {"lattice_angstrom": [[10.88, 0.0, 0.0], [0.0, 10.88, 0.0], [0.0, 0.0, 35.861]], "sites_fractional": [["Si", 0.9805, 0.9772, 0.3788], ["Si", 0.329, 0.2503, 0.405], ["Si", 0.0224, 0.5178, 0.3844], ["Si", 0.2324, 0.7347, 0.381], ["Si", 0.5225, 0.0071, 0.378], ["Si", 0.7267, 0.2276, 0.3809], ["Si", 0.4738, 0.4897, 0.3847], ["Si", 0.7688, 0.761, 0.3766], ["Si", 0.1179, 0.3841, 0.341], ["Si", 0.372, 0.1299, 0.3473], ["Si", 0.1272, 0.8759, 0.3418], ["Si", 0.3739, 0.6259, 0.3426], ["Si", 0.6194, 0.3781, 0.346], ["Si", 0.8756, 0.1279, 0.3428], ["Si", 0.6267, 0.8692, 0.3395], ["Si", 0.8804, 0.6166, 0.3421], ["Si", 0.0007, 0.2514, 0.3045], ["Si", 0.2523, 0.0052, 0.3055], ["Si", 0.0014, 0.748, 0.3037], ["Si", 0.2498, 0.5003, 0.3039], ["Si", 0.4974, 0.2511, 0.3059], ["Si", 0.7518, 0.0011, 0.3034], ["Si", 0.4974, 0.7475, 0.3033], ["Si", 0.7475, 0.4963, 0.3053], ["Si", 0.125, 0.125, 0.2655], ["Si", 0.375, 0.375, 0.2655], ["Si", 0.125, 0.625, 0.2655], ["Si", 0.375, 0.875, 0.2655], ["Si", 0.625, 0.125, 0.2655], ["Si", 0.875, 0.375, 0.2655], ["Si", 0.625, 0.625, 0.2655], ["Si", 0.875, 0.875, 0.2655], ["Si", 0.0, 0.0, 0.2275], ["Si", 0.25, 0.25, 0.2275], ["Si", 0.0, 0.5, 0.2275], ["Si", 0.25, 0.75, 0.2275], ["Si", 0.5, 0.0, 0.2275], ["Si", 0.75, 0.25, 0.2275], ["Si", 0.5, 0.5, 0.2275], ["Si", 0.75, 0.75, 0.2275], ["Si", 0.125, 0.375, 0.1896], ["Si", 0.375, 0.125, 0.1896], ["Si", 0.125, 0.875, 0.1896], ["Si", 0.375, 0.625, 0.1896], ["Si", 0.625, 0.375, 0.1896], ["Si", 0.875, 0.125, 0.1896], ["Si", 0.625, 0.875, 0.1896], ["Si", 0.875, 0.625, 0.1896], ["Si", 0.0, 0.25, 0.1517], ["Si", 0.25, 0.0, 0.1517], ["Si", 0.0, 0.75, 0.1517], ["Si", 0.25, 0.5, 0.1517], ["Si", 0.5, 0.25, 0.1517], ["Si", 0.75, 0.0, 0.1517], ["Si", 0.5, 0.75, 0.1517], ["Si", 0.75, 0.5, 0.1517], ["Si", 0.125, 0.125, 0.1138], ["Si", 0.375, 0.375, 0.1138], ["Si", 0.125, 0.625, 0.1138], ["Si", 0.375, 0.875, 0.1138], ["Si", 0.625, 0.125, 0.1138], ["Si", 0.875, 0.375, 0.1138], ["Si", 0.625, 0.625, 0.1138], ["Si", 0.875, 0.875, 0.1138], ["Si", 0.9995, 0.9977, 0.0765], ["Si", 0.248, 0.2533, 0.0769], ["Si", 0.9969, 0.5019, 0.0761], ["Si", 0.2525, 0.7503, 0.0742], ["Si", 0.4976, 0.9964, 0.0758], ["Si", 0.7487, 0.2538, 0.077], ["Si", 0.4959, 0.5045, 0.0761], ["Si", 0.7491, 0.7506, 0.075], ["Si", 0.1277, 0.3823, 0.0392], ["Si", 0.3705, 0.1261, 0.0403], ["Si", 0.1205, 0.8739, 0.0373], ["Si", 0.3763, 0.6223, 0.0347], ["Si", 0.6256, 0.3833, 0.0404], ["Si", 0.8722, 0.1253, 0.0408], ["Si", 0.6193, 0.8694, 0.0364], ["Si", 0.8731, 0.6243, 0.037], ["Si", 0.0139, 0.2394, 0.0062], ["Si", 0.2221, 0.0268, 0.0019], ["Si", 0.0158, 0.7267, 0.9988], ["Si", 0.23, 0.5164, 0.9973], ["Si", 0.5134, 0.2433, 0.0063], ["Si", 0.7244, 0.0245, 0.0037], ["Si", 0.5235, 0.719, 0.9952], ["Si", 0.7323, 0.5139, 0.9996], ["O", 0.2721, 0.8398, 0.569], ["O", 0.7541, 0.3225, 0.7802], ["O", 0.3014, 0.0831, 0.5941], ["O", 0.1249, 0.6246, 0.9924], ["Ba", 0.9792, 0.9934, 0.9416], ["O", 0.7641, 0.2582, 0.4234], ["O", 0.4286, 0.2389, 0.6396], ["O", 0.3741, 0.8728, 0.5013], ["O", 0.1485, 0.2875, 0.7098], ["O", 0.276, 0.2777, 0.8466], ["O", 0.5728, 0.1685, 0.8929], ["Si", 0.0857, 0.8258, 0.7548], ["Si", 0.9669, 0.9245, 0.8531], ["O", 0.1847, 0.5039, 0.8403], ["Ba", 0.252, 0.5233, 0.4488], ["O", 0.1306, 0.873, 0.51], ["Ba", 0.554, 0.6538, 0.6671], ["Si", 0.631, 0.9584, 0.5928], ["O", 0.2469, 0.1273, 0.7607], ["Ba", 0.7638, 0.6014, 0.893], ["O", 0.7121, 0.2586, 0.6931], ["Ba", 0.2621, 0.0397, 0.8544], ["O", 0.8153, 0.572, 0.6226], ["O", 0.2652, 0.4141, 0.6349], ["Ba", 0.4129, 0.3924, 0.9054], ["O", 0.4625, 0.276, 0.9662], ["O", 0.6341, 0.9001, 0.7771], ["O", 0.6872, 0.9634, 0.5528], ["O", 0.9091, 0.8865, 0.5361], ["O", 0.5894, 0.1341, 0.7848], ["O", 0.995, 0.9481, 0.7498], ["O", 0.8674, 0.8268, 0.8337], ["O", 0.0271, 0.0025, 0.4211], ["O", 0.2233, 0.8833, 0.7674], ["O", 0.2783, 0.7666, 0.423], ["O", 0.023, 0.0171, 0.8193], ["O", 0.8807, 0.0038, 0.8794], ["Ba", 0.1326, 0.6288, 0.9086], ["Si", 0.9409, 0.4945, 0.6287], ["Si", 0.6823, 0.261, 0.8825], ["O", 0.4123, 0.9981, 0.6533], ["Si", 0.7641, 0.8618, 0.5245], ["O", 0.882, 0.5898, 0.8266], ["O", 0.8031, 0.7287, 0.7683], ["Ba", 0.3681, 0.6864, 0.8194], ["O", 0.6316, 0.6169, 0.9844], ["O", 0.7416, 0.2017, 0.8427], ["O", 0.9609, 0.2808, 0.9653], ["O", 0.357, 0.3926, 0.3922], ["Si", 0.5224, 0.9978, 0.7826], ["Si", 0.4192, 0.1056, 0.6212], ["O", 0.6304, 0.1108, 0.3876], ["O", 0.2403, 0.9781, 0.701], ["O", 0.4692, 0.7685, 0.9554], ["O", 0.4401, 0.4431, 0.685], ["Si", 0.412, 0.3961, 0.6427], ["Si", 0.6633, 0.7696, 0.7543], ["Ba", 0.1092, 0.241, 0.6388], ["Ba", 0.561, 0.4266, 0.7544], ["Ba", 0.9372, 0.7781, 0.4497], ["Ba", 0.6564, 0.9553, 0.8631], ["Si", 0.1527, 0.244, 0.7519], ["O", 0.8739, 0.8699, 0.3862], ["O", 0.5943, 0.7474, 0.8917], ["O", 0.0374, 0.7448, 0.7901], ["Ba", 0.9655, 0.3774, 0.8303], ["O", 0.4958, 0.4723, 0.6132], ["O", 0.6778, 0.8099, 0.7108], ["O", 0.5593, 0.67, 0.7631], ["O", 0.7374, 0.7133, 0.4179], ["Ba", 0.4842, 0.0342, 0.9463], ["O", 0.0166, 0.0915, 0.5047], ["O", 0.9517, 0.443, 0.9071], ["O", 0.4891, 0.5466, 0.4259], ["O", 0.7531, 0.9811, 0.9625], ["O", 0.7966, 0.255, 0.9135], ["Ba", 0.6147, 0.1187, 0.4603], ["Ba", 0.9817, 0.2374, 0.4464], ["Ba", 0.6288, 0.0385, 0.6943], ["O", 0.8178, 0.0802, 0.7835], ["O", 0.405, 0.8916, 0.8938], ["Si", 0.2645, 0.8056, 0.5215], ["O", 0.1952, 0.2504, 0.4239], ["Si", 0.2861, 0.9962, 0.7434], ["O", 0.8991, 0.3763, 0.6587], ["O", 0.5496, 0.0787, 0.5998], ["O", 0.0208, 0.1902, 0.768], ["O", 0.7878, 0.4493, 0.9614], ["Si", 0.8958, 0.7141, 0.8041], ["O", 0.489, 0.9538, 0.419], ["O", 0.3423, 0.766, 0.6721], ["O", 0.1897, 0.9197, 0.6334], ["O", 0.999, 0.4778, 0.4271], ["O", 0.6452, 0.4029, 0.879], ["O", 0.4434, 0.9612, 0.8175], ["Si", 0.2965, 0.9012, 0.6656], ["O", 0.3714, 0.6467, 0.8945], ["Si", 0.9637, 0.0578, 0.7794], ["O", 0.4374, 0.9939, 0.744], ["Si", 0.8777, 0.3579, 0.9356], ["O", 0.6213, 0.1355, 0.0022], ["Ba", 0.1991, 0.5773, 0.5865], ["O", 0.7378, 0.5107, 0.7001], ["O", 0.0833, 0.8667, 0.8739], ["Ba", 0.2606, 0.0009, 0.4449], ["Si", 0.2134, 0.9577, 0.5897], ["O", 0.088, 0.7427, 0.7188], ["O", 0.6575, 0.8718, 0.6262], ["O", 0.7379, 0.9019, 0.4829], ["O", 0.0063, 0.4243, 0.595], ["Ba", 0.681, 0.5366, 0.5682], ["Ba", 0.8905, 0.7331, 0.6817], ["O", 0.421, 0.2031, 0.4371], ["Si", 0.0312, 0.9726, 0.5282], ["O", 0.9717, 0.7639, 0.9579], ["Ba", 0.5379, 0.7541, 0.4536], ["O", 0.2627, 0.4751, 0.9562], ["O", 0.1211, 0.6336, 0.392], ["Si", 0.2654, 0.3971, 0.8198], ["O", 0.2498, 0.659, 0.5199], ["O", 0.7201, 0.727, 0.5363], ["O", 0.0872, 0.0032, 0.5713], ["O", 0.2573, 0.9851, 0.9611], ["O", 0.3922, 0.4571, 0.8045], ["O", 0.113, 0.1316, 0.996], ["Ba", 0.2082, 0.5336, 0.702], ["O", 0.0405, 0.5771, 0.6513], ["Si", 0.4562, 0.76, 0.9079], ["Si", 0.7773, 0.3824, 0.6843], ["Si", 0.726, 0.1928, 0.7972], ["O", 0.1831, 0.3561, 0.7807]]}, "structure_after_r2scan": {"lattice_angstrom": [[10.88, 0.0, 0.0], [0.0, 10.88, 0.0], [0.0, 0.0, 35.861]], "sites_fractional": [["Si", 0.9781, 0.9763, 0.3781], ["Si", 0.3177, 0.2502, 0.3988], ["Si", 0.0267, 0.5178, 0.383], ["Si", 0.2349, 0.7364, 0.3788], ["Si", 0.5213, 0.0085, 0.3768], ["Si", 0.7253, 0.2282, 0.3804], ["Si", 0.4668, 0.4897, 0.3829], ["Si", 0.768, 0.7608, 0.376], ["Si", 0.1171, 0.3837, 0.3393], ["Si", 0.374, 0.1292, 0.3439], ["Si", 0.127, 0.8783, 0.3415], ["Si", 0.3755, 0.6288, 0.3409], ["Si", 0.6183, 0.379, 0.3462], ["Si", 0.8738, 0.128, 0.3428], ["Si", 0.6263, 0.8689, 0.3387], ["Si", 0.8803, 0.615, 0.3412], ["Si", 0.9993, 0.2481, 0.3041], ["Si", 0.2519, 0.0041, 0.3045], ["Si", 0.002, 0.7485, 0.3037], ["Si", 0.2517, 0.5015, 0.3034], ["Si", 0.5002, 0.252, 0.305], ["Si", 0.7517, 0.0013, 0.3032], ["Si", 0.4988, 0.7486, 0.3023], ["Si", 0.7463, 0.4953, 0.305], ["Si", 0.125, 0.125, 0.2655], ["Si", 0.375, 0.375, 0.2655], ["Si", 0.125, 0.625, 0.2655], ["Si", 0.375, 0.875, 0.2655], ["Si", 0.625, 0.125, 0.2655], ["Si", 0.875, 0.375, 0.2655], ["Si", 0.625, 0.625, 0.2655], ["Si", 0.875, 0.875, 0.2655], ["Si", 0.0, 0.0, 0.2275], ["Si", 0.25, 0.25, 0.2275], ["Si", 0.0, 0.5, 0.2275], ["Si", 0.25, 0.75, 0.2275], ["Si", 0.5, 0.0, 0.2275], ["Si", 0.75, 0.25, 0.2275], ["Si", 0.5, 0.5, 0.2275], ["Si", 0.75, 0.75, 0.2275], ["Si", 0.125, 0.375, 0.1896], ["Si", 0.375, 0.125, 0.1896], ["Si", 0.125, 0.875, 0.1896], ["Si", 0.375, 0.625, 0.1896], ["Si", 0.625, 0.375, 0.1896], ["Si", 0.875, 0.125, 0.1896], ["Si", 0.625, 0.875, 0.1896], ["Si", 0.875, 0.625, 0.1896], ["Si", 0.0, 0.25, 0.1517], ["Si", 0.25, 0.0, 0.1517], ["Si", 0.0, 0.75, 0.1517], ["Si", 0.25, 0.5, 0.1517], ["Si", 0.5, 0.25, 0.1517], ["Si", 0.75, 0.0, 0.1517], ["Si", 0.5, 0.75, 0.1517], ["Si", 0.75, 0.5, 0.1517], ["Si", 0.125, 0.125, 0.1138], ["Si", 0.375, 0.375, 0.1138], ["Si", 0.125, 0.625, 0.1138], ["Si", 0.375, 0.875, 0.1138], ["Si", 0.625, 0.125, 0.1138], ["Si", 0.875, 0.375, 0.1138], ["Si", 0.625, 0.625, 0.1138], ["Si", 0.875, 0.875, 0.1138], ["Si", 0.999, 0.998, 0.076], ["Si", 0.2485, 0.2527, 0.0759], ["Si", 0.9983, 0.5009, 0.0758], ["Si", 0.2515, 0.7505, 0.0733], ["Si", 0.4981, 0.996, 0.0753], ["Si", 0.7501, 0.2515, 0.0765], ["Si", 0.4948, 0.5059, 0.0757], ["Si", 0.749, 0.7511, 0.0748], ["Si", 0.1277, 0.3829, 0.0376], ["Si", 0.3725, 0.1255, 0.039], ["Si", 0.1178, 0.8737, 0.036], ["Si", 0.376, 0.6234, 0.0328], ["Si", 0.6244, 0.3816, 0.0409], ["Si", 0.8725, 0.1237, 0.039], ["Si", 0.6214, 0.8708, 0.0351], ["Si", 0.8733, 0.6237, 0.0371], ["Si", 0.0158, 0.2376, 0.0049], ["Si", 0.2226, 0.0244, 0.001], ["Si", 0.011, 0.7257, 0.9972], ["Si", 0.2272, 0.5189, 0.9954], ["Si", 0.5156, 0.2444, 0.0051], ["Si", 0.7247, 0.024, 0.0006], ["Si", 0.528, 0.7193, 0.994], ["Si", 0.732, 0.5117, 0.0011], ["O", 0.28, 0.8399, 0.5669], ["O", 0.7525, 0.3273, 0.7793], ["O", 0.325, 0.0779, 0.5922], ["O", 0.1246, 0.6296, 0.9896], ["Ba", 0.9813, 0.9925, 0.942], ["O", 0.7623, 0.2583, 0.423], ["O", 0.436, 0.2446, 0.6355], ["O", 0.3803, 0.8846, 0.4985], ["O", 0.1641, 0.3068, 0.712], ["O", 0.2984, 0.2899, 0.8457], ["O", 0.5641, 0.1763, 0.8916], ["Si", 0.0783, 0.825, 0.7554], ["Si", 0.9766, 0.9505, 0.8528], ["O", 0.1831, 0.5057, 0.8416], ["Ba", 0.2526, 0.5387, 0.4496], ["O", 0.1397, 0.8673, 0.5078], ["Ba", 0.5582, 0.6697, 0.6708], ["Si", 0.6254, 0.9048, 0.6008], ["O", 0.2441, 0.1305, 0.7608], ["Ba", 0.7657, 0.6168, 0.9045], ["O", 0.7282, 0.2631, 0.6901], ["Ba", 0.275, 0.0545, 0.8559], ["O", 0.8371, 0.5744, 0.6154], ["O", 0.2763, 0.4216, 0.6369], ["Ba", 0.4119, 0.3998, 0.9055], ["O", 0.4616, 0.2806, 0.9654], ["O", 0.6346, 0.9038, 0.776], ["O", 0.7107, 0.9378, 0.5633], ["O", 0.9184, 0.9137, 0.5278], ["O", 0.5887, 0.1374, 0.784], ["O", 0.9845, 0.9444, 0.7512], ["O", 0.8765, 0.8542, 0.8333], ["O", 0.0197, 0.002, 0.4207], ["O", 0.2174, 0.8841, 0.7668], ["O", 0.2802, 0.7665, 0.4209], ["O", 0.0328, 0.0381, 0.8176], ["O", 0.8922, 0.0321, 0.8789], ["Ba", 0.1289, 0.6304, 0.9062], ["Si", 0.9603, 0.5, 0.6259], ["Si", 0.6754, 0.2695, 0.883], ["O", 0.4121, 0.0089, 0.6569], ["Si", 0.7678, 0.8833, 0.525], ["O", 0.8948, 0.614, 0.8393], ["O", 0.7921, 0.7188, 0.7784], ["Ba", 0.377, 0.6938, 0.8191], ["O", 0.6349, 0.6146, 0.9829], ["O", 0.7338, 0.2129, 0.8427], ["O", 0.962, 0.2734, 0.9633], ["O", 0.3455, 0.3954, 0.3876], ["Si", 0.5226, 0.0002, 0.7819], ["Si", 0.4398, 0.1032, 0.6217], ["O", 0.6271, 0.1129, 0.3862], ["O", 0.2339, 0.9833, 0.7014], ["O", 0.4843, 0.7691, 0.9527], ["O", 0.4544, 0.4453, 0.6849], ["Si", 0.4239, 0.4008, 0.6427], ["Si", 0.6687, 0.769, 0.7566], ["Ba", 0.1282, 0.2485, 0.6422], ["Ba", 0.563, 0.4314, 0.7524], ["Ba", 0.9134, 0.7984, 0.4562], ["Ba", 0.6634, 0.9642, 0.8644], ["Si", 0.1491, 0.2471, 0.7522], ["O", 0.8732, 0.8676, 0.3843], ["O", 0.5913, 0.7444, 0.8849], ["O", 0.0348, 0.742, 0.7909], ["Ba", 0.9526, 0.3927, 0.8336], ["O", 0.4995, 0.4834, 0.6128], ["O", 0.7011, 0.8047, 0.7139], ["O", 0.5553, 0.6743, 0.7594], ["O", 0.7313, 0.7183, 0.4173], ["Ba", 0.4795, 0.0382, 0.9466], ["O", 0.0622, 0.0977, 0.5002], ["O", 0.9454, 0.4409, 0.9073], ["O", 0.4814, 0.5468, 0.4242], ["O", 0.7491, 0.9773, 0.959], ["O", 0.7878, 0.256, 0.9141], ["Ba", 0.5979, 0.1264, 0.461], ["Ba", 0.9815, 0.2351, 0.446], ["Ba", 0.6504, 0.0361, 0.6918], ["O", 0.8181, 0.0871, 0.786], ["O", 0.4155, 0.8997, 0.8934], ["Si", 0.2776, 0.8096, 0.5205], ["O", 0.1776, 0.2344, 0.4108], ["Si", 0.2824, 0.9981, 0.744], ["O", 0.9153, 0.3887, 0.6575], ["O", 0.5727, 0.06, 0.6078], ["O", 0.0124, 0.1851, 0.7575], ["O", 0.7897, 0.4454, 0.9634], ["Si", 0.898, 0.7251, 0.8106], ["O", 0.4841, 0.9567, 0.4174], ["O", 0.3427, 0.773, 0.6735], ["O", 0.2006, 0.9234, 0.6319], ["O", 0.0075, 0.4741, 0.4252], ["O", 0.6454, 0.4134, 0.88], ["O", 0.4447, 0.963, 0.817], ["Si", 0.3001, 0.91, 0.6669], ["O", 0.3662, 0.6566, 0.8932], ["Si", 0.9618, 0.0633, 0.7782], ["O", 0.4336, 0.995, 0.7441], ["Si", 0.8738, 0.3544, 0.9362], ["O", 0.6262, 0.1397, 0.9981], ["Ba", 0.223, 0.5852, 0.5897], ["O", 0.7437, 0.5173, 0.6961], ["O", 0.0915, 0.889, 0.8733], ["Ba", 0.2518, 0.003, 0.4451], ["Si", 0.2301, 0.9605, 0.5888], ["O", 0.0815, 0.7461, 0.7185], ["O", 0.7133, 0.8882, 0.6382], ["O", 0.7223, 0.9438, 0.4863], ["O", 0.0371, 0.425, 0.5953], ["Ba", 0.6679, 0.5952, 0.5705], ["Ba", 0.8918, 0.7484, 0.6736], ["O", 0.4035, 0.2107, 0.4334], ["Si", 0.0521, 0.9799, 0.5256], ["O", 0.9603, 0.7586, 0.9561], ["Ba", 0.5364, 0.7608, 0.4546], ["O", 0.2556, 0.4775, 0.9538], ["O", 0.1278, 0.63, 0.3876], ["Si", 0.2608, 0.4025, 0.8187], ["O", 0.275, 0.6612, 0.5167], ["O", 0.7544, 0.7355, 0.5204], ["O", 0.105, 0.0053, 0.5687], ["O", 0.2562, 0.9812, 0.9597], ["O", 0.3694, 0.4695, 0.7947], ["O", 0.1176, 0.1332, 0.9934], ["Ba", 0.2163, 0.5485, 0.7026], ["O", 0.0554, 0.5915, 0.6475], ["Si", 0.4598, 0.7641, 0.9058], ["Si", 0.7916, 0.3887, 0.6827], ["Si", 0.7232, 0.1989, 0.7973], ["O", 0.1589, 0.3448, 0.7865]]}, "definitions": "The barrier for holes is the channel's valence edge less the insulator's, and that for electrons is the insulator's conduction edge less the channel's. By our own rule, the glass's valence edge passes over one filled level for every 20 anions, which in oxides usually puts it 0.2 to 0.7 eV under the highest, and with nitrogen can put it further. Its conduction edge passes over up to as many empty levels that are spread over fewer than ten atoms.", "run_times": ["r²SCAN and HSE06 on the channel's crystal in our DFT code (8 atoms): 26 s on 16 vCPUs (Intel Xeon).", "melt, quench and vibrations of the glass with PET-MAD, 6 runs (105 atoms): 1,019 to 1,570 s each on 4 vCPUs (AMD EPYC, Intel Xeon).", "r²SCAN relaxation of the glass in our DFT code, 6 runs (105 atoms): 133 to 418 s each on 16 vCPUs (AMD EPYC).", "levels of the glass in our DFT code, once with HSE06 and twice with dielectric-dependent PBE0, 6 runs (105 atoms): 228 to 705 s each on 16 vCPUs (AMD EPYC, Intel Xeon).", "melt and quench of the insulator on the channel with PET-MAD, 10 runs (219 atoms): 953 to 1,199 s each on 16 vCPUs (AMD EPYC, Intel Xeon).", "r²SCAN relaxation of the stack in our DFT code, 10 runs (219 atoms): 134 to 570 s each on 16 vCPUs (AMD EPYC, Intel Xeon)."]}